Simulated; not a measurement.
{"material": "amorphous Hf₇₀Al₃₀ oxynitride with 50% N", "nominal_atomic_percent": {"Al": 12.1, "Hf": 28.23, "N": 29.84, "O": 29.84}, "how_its_cells_were_made": "The learned potential PET-MAD-S 1.6 cooled 6 melts of about 101 atoms (starting temperature 4300 to 4400 K) at 94 to 98 K/ps, with its pressure corrected to DFT's, to 45% of their starting temperature, and then to 300 K in a few ps. VASP, in r²SCAN+rVV10 without spin, then relaxed each glass's atoms and volume at 0 K. Springs kept the hot anions from pairing. So fast a quench leaves more disorder than a real glass has, and the composition may really crystallise or unmix.", "cell": "Number 2 of 6. One cell's values scatter about the glass's.", "atoms_in_the_cell": {"Al": 12, "Hf": 29, "N": 30, "O": 31}, "structure": {"method": "A learned potential's quench, last relaxed in r²SCAN+rVV10 by our DFT code.", "cubic_cell_side_angstrom": 10.801, "positions_angstrom": {"Al": [[7.77, 5.05, 5.86], [4.62, 2.47, 2.62], [1.06, 4.44, 1.17], [4.39, 6.37, 8.0], [4.41, 8.21, 2.44], [4.18, 5.33, 2.02], [2.13, 0.14, 6.49], [7.41, 5.13, 8.98], [8.44, 4.52, 0.99], [5.93, 3.08, 7.24], [5.19, 10.63, 0.75], [1.76, 2.63, 3.45]], "Hf": [[9.52, 7.9, 5.13], [2.23, 6.86, 0.16], [2.45, 10.18, 3.25], [1.61, 6.13, 6.48], [7.62, 2.24, 2.57], [6.66, 9.97, 3.34], [2.5, 1.52, 0.07], [6.93, 7.61, 7.54], [9.8, 4.78, 3.72], [2.56, 9.18, 8.76], [5.3, 7.89, 10.3], [2.65, 3.14, 7.98], [10.59, 2.82, 6.18], [7.97, 10.57, 6.07], [6.88, 6.25, 3.01], [4.14, 4.52, 5.21], [5.54, 2.66, 10.57], [9.86, 6.65, 0.26], [0.75, 9.53, 0.7], [0.29, 0.96, 8.61], [10.16, 8.82, 8.23], [4.98, 1.1, 5.36], [5.15, 0.08, 8.69], [10.64, 4.16, 9.07], [10.11, 0.18, 3.57], [8.17, 10.13, 0.03], [7.93, 1.75, 8.72], [4.22, 8.74, 5.83], [1.61, 7.12, 3.16]], "N": [[8.58, 8.78, 6.82], [6.01, 1.62, 3.7], [8.2, 6.39, 4.6], [8.9, 5.0, 10.01], [4.41, 1.44, 1.14], [3.51, 2.92, 4.0], [3.99, 2.08, 9.28], [6.68, 1.3, 7.07], [0.83, 10.0, 7.45], [3.48, 7.33, 9.35], [1.51, 10.73, 9.94], [3.38, 5.04, 7.25], [9.68, 2.56, 8.05], [0.88, 5.48, 10.37], [0.38, 7.54, 1.5], [5.29, 7.21, 6.51], [3.73, 10.29, 7.32], [0.68, 4.45, 7.24], [8.58, 9.62, 4.19], [10.14, 4.7, 1.73], [4.19, 9.85, 10.15], [6.62, 3.48, 8.85], [1.26, 2.72, 9.61], [6.59, 0.82, 10.16], [5.99, 10.07, 5.32], [1.52, 1.79, 6.88], [6.08, 6.41, 9.07], [9.2, 10.79, 9.04], [4.72, 6.88, 1.2], [2.37, 5.59, 1.93]], "O": [[6.38, 9.19, 8.66], [9.46, 1.96, 3.05], [2.59, 8.55, 1.68], [10.71, 7.37, 6.82], [4.33, 2.68, 6.57], [7.99, 6.36, 1.34], [5.08, 5.43, 3.6], [2.56, 5.78, 4.77], [9.63, 0.88, 5.53], [1.19, 0.99, 3.9], [8.94, 3.84, 5.4], [6.18, 4.28, 5.94], [1.73, 2.86, 1.65], [0.9, 8.2, 9.74], [8.04, 5.8, 7.41], [0.73, 9.2, 3.78], [3.25, 10.79, 5.0], [4.99, 3.89, 1.46], [9.83, 10.31, 1.36], [9.04, 8.3, 10.09], [4.63, 9.99, 2.45], [0.56, 3.62, 4.32], [6.05, 8.06, 3.3], [7.78, 4.31, 2.89], [2.62, 7.91, 6.84], [1.79, 0.21, 1.61], [0.08, 6.45, 4.34], [7.54, 3.0, 0.7], [7.48, 0.34, 1.85], [6.46, 9.19, 0.72], [3.35, 8.23, 3.96]]}}, "density": {"method": "The volume that VASP's r²SCAN+rVV10 gave after the learned potential's quench.", "known_error": "It was 4% from the measured density (root mean square) in 45 oxide glasses and dense films.", "g_per_cm3": 8.45}, "thermal_conductivity": {"method": "Calculated by the harmonic theory of Allen and Feldman, in r²SCAN+rVV10 without spin, by our plane-wave PAW DFT code. That relaxed the cell's atoms again at its volume, to 0.003 eV/Å, and found its force constants by perturbation theory, at 500 eV and Γ. They were interpolated to 4×4×4 wavevectors, with the long-ranged forces of the Born charges. A mode's diffusivity sums its couplings to the others by the heat flux, and we gave that sum's delta function a Gaussian's standard deviation of 1.3 meV, which is four spacings of the lower half of the modes. The modes have Bose–Einstein statistics, and the structure is frozen at every temperature. Anharmonicity, the long free paths of sound waves, any electrons' heat and a film's interfaces are left out.", "known_error": "It usually reads low, and it failed its check on films. For about 55 bulk oxide glasses at room temperature, it gave a median 0.8 of the measured value, and 0.65 to 1.1 for eight in ten. About a quarter of those were measured as diffusivities, which we multiplied by our own heat capacities. For 19 oxide and nitride films the median was 0.8 too, but that range was 0.5 to 1.6, and it predicted the changes between one laboratory's films no better than assuming none. In–Zn and In–Ga–Zn oxides read 0.45 to 0.75, and no oxide of Hf or Zr could be checked. Other temperatures are nearly unchecked, and the cold values can be much lower still, as Si₃N₄'s was at 100 K.", "at_300_k_w_per_m_k": 0.761, "along_x_y_and_z_at_300_k_w_per_m_k": [0.816, 0.733, 0.734], "by_temperature_w_per_m_k": {"100 K": 0.354, "150 K": 0.492, "200 K": 0.606, "250 K": 0.694, "300 K": 0.761, "400 K": 0.848, "500 K": 0.898, "600 K": 0.929}}, "dielectric_response": {"method": "Perturbation theory in r²SCAN+rVV10 by our DFT code, on a shifted 2×2×2 mesh, with the ions' part from the harmonic modes at Γ. One soft mode can dominate that part in a cell.", "known_error": "These weren't themselves checked against measurements. In 356 oxide cells both constants were a median 2% above those of a method in VASP, whose static constant erred by about 25% against measured oxides. That one was 1.6 to 1.8 times too high for five of nine films with much La or Zr, and only 0.4 to 0.6 of the four highest measured constants, those of Nb₂O₅, SrTa₂O₆, LaLuO₃ and a bismuth borate.", "electronic_dielectric_constant": 5.3, "static_dielectric_constant": 21.7, "mean_born_charges_e": {"Al": 2.86, "Hf": 4.7, "N": -3.04, "O": -2.56}}, "run_times": ["r²SCAN+rVV10 relaxation, perturbation theory with a field and Allen–Feldman sums in our DFT code (102 atoms): 868 s on 16 vCPUs (AMD EPYC)."]}